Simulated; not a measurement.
{"material": "amorphous Ge₅Se₈₁S₁₄", "family": "infrared chalcogenide glasses", "design": {"base": "Se", "second": "Ge", "second_percent": 5, "third": "S", "third_percent": 14, "fourth": null, "fourth_percent": 0}, "nominal_atomic_percent": {"Ge": 5.0, "S": 14.0, "Se": 81.0}, "method": "One cell of this glass, which learned potentials quenched from the melt and DFT then relaxed. One cell's values scatter about the glass's. The melts were cooled under a load, which was chosen to bring six trial glasses near their measured densities. So fast a quench leaves more disorder than a real glass has, and the composition may really crystallise or unmix. VASP then calculated the cells in r²SCAN+rVV10 at one k-point, without spin. A cell counts as relaxed if no force is over 0.15 eV/Å. A learned potential proposes how the ions follow a strain or a field, and directions in which it slides are pinned. That can leave one cell's modulus a fifth too high. The moduli are Voigt's averages, an upper bound. Neighbours are counted within 0.4 Å of the sum of their covalent radii but not across four-membered rings, and their means are over the atoms. The mean bond length averages each kind of bond's median. The formation energy is from the elements' crystals and molecules, whose runs had their own cutoff and k-meshes, with no correction. The electrons' responses are plain r²SCAN's. The spectrum is of independent electrons on a finer mesh, with the empty bands raised by HSE06's shift. Tauc's line is fitted where α is 100,000 to 400,000 per cm. The index is at 1550 nm, from that spectrum alone. The index leaves out the defects' absorption, below the Tauc gap or under 0.25 eV in r²SCAN. A nearly gapless cell's index can be a fifth from the others'.", "check_against_measurements": {"summary": "Against measurements on chalcogenide films and glasses, this method's mean error, and its root-mean-square error in a change, were: density 3% low and 4% (32 cases, and 1 with no value); Young's modulus 14% low and 20% (32 cases); index 7% high and 11% (18 cases); dielectric constant κ 4% high and 24% (8 cases, and 2 with no value); Tauc gap 22% low and 29% (27 cases). Over amorphous materials of all sorts, they were 1% high and 2% for 50 bond lengths, and 1% high and 13% for 53 coordination numbers. Between like materials the Tauc gap did no better than predicting no change. There were too few cases to judge dielectric constant κ. No formation energy or thermal conductivity was compared.", "properties": {"density": {"bar": "met", "least_change_taken_as_resolved": "10%"}, "Young's modulus": {"bar": "missed, with an error in a change of 20%, against a bar of 13% and 44% for predicting no change", "least_change_taken_as_resolved": "22%"}, "refractive index": {"bar": "missed, with an error in a change of 11%, against a bar of 3.5% and 22% for predicting no change", "least_change_taken_as_resolved": "13%"}, "mean bond length": {"bar": "missed, with an error in a change of 2.7% among films, against a bar of 2% and 22% for predicting no change", "least_change_taken_as_resolved": "4%"}, "mean coordination number": {"bar": "missed, with an error in a change of 13% (15% among films), against a bar of 10% and 69% for predicting no change", "least_change_taken_as_resolved": "17%"}}, "failed": {"Tauc gap, between like materials": "an error in a change of 29%, against a bar of 9% and 24% for predicting no change"}}, "atoms_in_the_cell": {"Ge": 5, "S": 14, "Se": 81}, "density_g_per_cm3": 3.893, "youngs_modulus_gpa": 12.089, "mean_coordination": 2.1, "mean_bond_length_angstrom": 2.325, "formation_energy_ev_per_atom": 0.046, "bulk_modulus_gpa": 9.886, "shear_modulus_gpa": 4.663, "failures": [], "structure_from_the_learned_potential": {"cubic_cell_side_angstrom": 14.474, "positions_angstrom": {"Ge": [[3.056, 8.627, 2.917], [6.942, 1.566, 8.086], [8.274, 6.007, 3.364], [5.975, 13.373, 6.226], [3.784, 11.433, 4.622]], "S": [[3.687, 14.105, 1.576], [14.29, 9.4, 3.717], [14.151, 10.886, 7.092], [4.183, 1.161, 2.776], [12.001, 4.178, 9.33], [14.341, 7.124, 7.021], [13.722, 14.213, 6.787], [3.065, 10.834, 2.597], [1.183, 7.908, 3.954], [3.676, 7.028, 9.835], [12.952, 6.858, 5.344], [3.9, 13.662, 7.065], [3.315, 6.384, 11.757], [5.944, 12.106, 4.411]], "Se": [[2.405, 5.465, 1.539], [11.465, 6.45, 9.177], [12.693, 12.078, 1.506], [13.264, 2.545, 1.637], [1.828, 10.211, 10.081], [6.879, 1.015, 5.751], [5.326, 3.228, 8.653], [8.998, 7.327, 5.213], [1.547, 2.978, 12.446], [7.156, 3.989, 4.073], [13.607, 1.827, 6.063], [6.827, 4.195, 11.787], [1.561, 11.525, 8.16], [3.39, 1.544, 12.533], [7.948, 9.513, 5.09], [6.641, 7.119, 2.064], [13.871, 6.223, 1.67], [2.861, 2.875, 6.101], [7.933, 2.652, 2.301], [2.527, 1.42, 9.219], [5.619, 13.575, 13.073], [7.782, 5.433, 13.515], [8.232, 5.562, 8.568], [7.863, 7.844, 8.144], [3.975, 9.206, 9.966], [9.911, 2.547, 6.323], [3.196, 7.549, 0.79], [7.706, 9.228, 1.888], [8.185, 9.286, 14.04], [2.334, 0.02, 11.058], [0.248, 6.791, 10.302], [5.716, 13.368, 0.91], [4.053, 11.882, 12.393], [1.431, 7.402, 12.294], [10.433, 4.84, 6.381], [0.847, 5.27, 7.283], [12.506, 7.301, 11.033], [4.823, 8.248, 4.5], [13.071, 4.424, 0.287], [10.769, 0.65, 12.573], [13.198, 9.034, 14.049], [8.916, 13.502, 3.809], [8.839, 12.935, 0.203], [4.9, 2.749, 1.315], [1.062, 2.141, 4.748], [0.289, 11.156, 4.964], [9.453, 10.513, 6.578], [7.115, 1.974, 12.609], [3.685, 9.59, 6.114], [6.356, 4.85, 7.309], [7.411, 8.676, 10.261], [2.822, 5.183, 5.847], [6.091, 8.653, 13.169], [10.378, 12.632, 9.215], [10.211, 3.085, 2.836], [9.518, 11.887, 2.182], [4.519, 10.202, 13.939], [9.9, 6.061, 12.761], [7.157, 12.482, 8.102], [9.529, 9.421, 11.02], [12.706, 12.673, 9.842], [10.926, 13.642, 5.029], [11.274, 11.328, 5.352], [10.544, 3.726, 12.593], [9.259, 2.061, 8.551], [9.404, 11.776, 11.132], [9.99, 0.538, 0.277], [12.551, 4.78, 5.155], [12.158, 7.726, 1.32], [0.278, 14.395, 13.993], [0.863, 1.572, 1.084], [4.322, 4.583, 2.62], [8.621, 0.699, 11.4], [0.403, 12.446, 0.798], [12.552, 3.838, 11.379], [11.833, 10.885, 14.114], [1.454, 3.428, 10.085], [13.496, 0.178, 9.018], [2.728, 13.485, 5.199], [6.124, 14.17, 9.384], [10.151, 5.291, 2.043]]}}, "structure_relaxed_by_dft": {"cubic_cell_side_angstrom": 14.542, "positions_angstrom": {"Ge": [[3.27, 8.536, 3.05], [6.808, 1.671, 8.238], [8.633, 6.127, 3.318], [5.754, 13.625, 6.261], [3.86, 11.475, 4.582]], "S": [[3.769, 14.03, 1.284], [14.53, 8.93, 4.006], [14.469, 10.469, 7.264], [4.195, 0.964, 2.563], [12.365, 4.171, 9.203], [14.11, 6.711, 6.779], [14.077, 13.877, 7.281], [3.091, 10.728, 2.613], [1.591, 7.731, 4.324], [2.747, 6.779, 9.852], [13.337, 6.012, 4.925], [3.586, 13.831, 6.921], [2.348, 6.406, 11.788], [5.948, 12.368, 4.428]], "Se": [[2.338, 5.417, 1.471], [11.4, 6.263, 9.047], [12.684, 12.627, 1.494], [13.343, 3.48, 1.545], [2.442, 10.332, 9.996], [6.603, 1.262, 5.893], [5.291, 3.348, 9.049], [9.946, 7.853, 4.334], [2.585, 2.912, 12.59], [7.252, 4.416, 4.336], [13.734, 1.451, 6.663], [7.068, 4.03, 12.045], [1.876, 11.37, 8.003], [3.92, 1.053, 12.238], [8.664, 9.843, 4.234], [6.858, 7.054, 2.023], [13.801, 7.187, 1.437], [2.864, 2.658, 6.546], [7.812, 2.757, 2.738], [2.092, 1.17, 9.41], [6.351, 13.016, 13.396], [8.172, 5.068, 13.836], [8.109, 5.529, 8.379], [8.271, 7.694, 7.502], [4.019, 8.581, 9.694], [9.746, 2.51, 6.412], [3.336, 7.477, 0.905], [7.567, 9.197, 1.378], [8.251, 9.019, 13.663], [2.145, 14.302, 11.266], [14.181, 8.468, 10.501], [5.597, 12.738, 1.023], [4.75, 11.765, 12.117], [0.82, 8.008, 12.414], [10.405, 4.772, 6.355], [0.665, 5.107, 7.649], [12.074, 7.365, 10.941], [5.139, 8.344, 4.536], [13.679, 5.276, 0.034], [10.869, 0.359, 12.607], [12.325, 9.563, 13.769], [9.235, 13.797, 4.443], [8.607, 0.003, 0.936], [4.95, 2.751, 1.351], [1.024, 1.896, 5.267], [0.223, 10.833, 5.113], [9.157, 10.71, 6.401], [7.228, 1.778, 12.732], [3.957, 9.682, 6.141], [5.834, 5.127, 7.646], [7.33, 9.002, 9.201], [2.753, 4.99, 6.389], [6.24, 8.29, 12.649], [10.162, 12.773, 9.371], [10.138, 2.832, 3.1], [9.305, 12.758, 2.297], [4.624, 9.797, 13.364], [10.124, 5.929, 12.91], [6.844, 12.66, 8.142], [9.234, 9.406, 10.555], [12.421, 12.15, 9.914], [11.307, 13.616, 5.41], [11.363, 11.269, 6.103], [10.962, 3.702, 12.461], [9.166, 2.024, 8.657], [9.043, 11.674, 11.108], [10.419, 1.299, 0.14], [12.496, 4.083, 5.332], [11.759, 8.256, 1.165], [0.548, 0.627, 14.395], [0.783, 2.236, 1.589], [4.069, 4.408, 2.719], [8.705, 0.545, 11.437], [0.368, 13.088, 0.929], [12.961, 3.995, 11.287], [11.563, 11.73, 14.159], [1.748, 3.324, 10.392], [13.747, 13.99, 9.518], [2.551, 13.407, 5.017], [5.887, 14.356, 9.475], [10.429, 5.003, 2.177]]}}, "run_times": ["melt and quench on a learned NEP in LAMMPS, and an anneal on PET-MAD-S 1.6, 6 runs (100 atoms): 1,401 to 1,652 s each on 4 vCPUs (AMD EPYC).", "r²SCAN+rVV10 relaxation in VASP, 6 runs (100 atoms): 949 to 3,535 s each on 16 vCPUs (AMD EPYC).", "r²SCAN response to a field in VASP, 4 runs (100 atoms): 1,326 to 3,367 s each on 16 vCPUs (AMD EPYC, Intel Xeon).", "r²SCAN+rVV10 force constants in VASP, 4 runs (100 atoms): 796 to 1,245 s each on 16 vCPUs (AMD EPYC, Intel Xeon).", "r²SCAN+rVV10 elastic constants in VASP, with no result, 2 runs: 1,496 to 1,922 s each on 16 vCPUs (AMD EPYC).", "HSE06 levels in VASP, 4 runs (100 atoms): 222 to 381 s each on 16 vCPUs (AMD EPYC, Intel Xeon).", "r²SCAN optical spectrum in VASP, 4 runs (100 atoms): 582 to 1,056 s each on 16 vCPUs (AMD EPYC).", "r²SCAN+rVV10 elastic constants in VASP, 4 runs (100 atoms): 1,508 to 2,652 s each on 16 vCPUs (AMD EPYC)."]}